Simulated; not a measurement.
{"formula": "Cs2KMg2F7", "space_group": "I4/mmm", "property": "Bader charges", "method": {"name": "r²SCAN, with Bader's analysis of the density", "program": "our DFT code", "known_error": "In our tests on over 100 crystals, our DFT code's and VASP's mean charges of an element differed by 0.01 e in the median, and by about 0.3 e at most, in perchlorates, where our DFT code's match a calculation with all the electrons."}, "notes": ["A Bader charge is not an oxidation state: in a salt it's usually smaller, and in an alloy it also counts how the atoms share the space.", "Our own script averages the atoms' charges, and gives any maximum of the density on a bond between two like atoms of a non-metal or metalloid to those atoms.", "The remaining notes are on the crystal's structure and ground state.", "The gap of a halide in r²SCAN is typically 25 to 35% too narrow, by our tests."], "structure": {"cell": {"a": 4.094, "c": 22.824}, "sites": [["Cs", "4e", 0, 0, 0.1848], ["K", "2a", 0, 0, 0], ["Mg", "4e", 0, 0, 0.414], ["F", "2b", 0, 0, 0.5], ["F", "4e", 0, 0, 0.327], ["F", "8g", 0, 0.5, 0.0854]], "relaxed_in": "r²SCAN", "starting_structure": "a calculated one, made by putting other elements into a structure from the Materials Project or the Crystallography Open Database and relaxing it with the learned potential PET-OMat"}, "values": {"mean_charges_e": {"Cs": 0.9, "K": 0.89, "Mg": 1.79, "F": -0.9}, "mean_basin_volumes_Å3": {"Cs": 31.8, "K": 17.4, "Mg": 4.6, "F": 14.4}}, "ground_state": {"method": "r²SCAN", "program": "our DFT code", "energy_above_hull_meV_per_atom": 8, "magnetic_order": "none"}, "run_times": {"this_property": ["Our DFT code, r²SCAN single point with Bader charges (12 atoms, 243 k-points): 8 s on 4 vCPUs (AMD EPYC)."]}}